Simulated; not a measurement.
{"formula": "NaBO2", "space_group": "R-3c", "property": "refractive index and optical absorption", "method": {"name": "r²SCAN by independent particles, moved to HSE06's gap, without excitons, local fields, phonons or spin–orbit coupling", "program": "dft", "known_error": "In our tests on 54 crystals with direct gaps over 1.2 eV, it missed the refractive index measured below the gap by 3% on average, while Abbe numbers were about a quarter too high, and absorption near the edge was often only half the measured."}, "notes": ["Local fields, which are strong in a molecule or a molecular ion, would lower the index most along its bonds, and can halve the birefringence.", "The onsets share the error of HSE06's gap. In our tests on 19 crystals other than halides to which it gave over 6 eV, HSE06 missed the measured gap, mostly an edge of absorption, by 0.65 eV on average, and was usually too narrow.", "The remaining notes are on the crystal's structure and ground state.", "The gap in r²SCAN is typically 20 to 30% too narrow, by our tests."], "structure": {"cell": {"a": 11.861, "c": 6.346}, "sites": [["Na", "18e", 0.4376, 0, 0.25], ["B", "18e", 0.1213, 0, 0.25], ["O", "18e", 0.2315, 0, 0.25], ["O", "18e", 0.8834, 0, 0.25]], "relaxed_in": "r²SCAN", "starting_structure": "a calculated one from the Materials Project"}, "values": {"refractive_index_at_long_wavelengths": 1.54, "electronic_permittivity": 2.37, "refractive_index_at_589_nm": 1.55, "refractive_index_at_589_nm_by_polarisation": {"across c": 1.58, "along c": 1.48}, "birefringence_at_long_wavelengths": 0.097, "birefringence_at_589_nm": 0.101, "abbe_number": 70, "onset_of_direct_absorption_at_1_per_μm_eV": 6.92, "onset_above_band_gap_eV": 0.87, "onset_of_direct_absorption_at_10_per_μm_eV": 8.67, "direct_absorption_at_589_nm_per_μm": 0, "efficiency_of_an_ideal_solar_cell_0.5_μm_thick_by_direct_absorption_percent": 0.0}, "measured": ["Measured: refractive index 1.57 (at 589 nm, middle principal value).", "Measured: refractive index 1.461 (at 589 nm, least principal value)."], "ground_state": {"method": "r²SCAN", "program": "dft", "energy_above_hull_meV_per_atom": 0, "magnetic_order": "none"}, "notes_on_the_results": {"notes": ["Every transition is moved up by 1.13 eV, which makes the least direct gap 6.04 eV, as in HSE06. That is also its band gap.", "The transition across r²SCAN's least direct gap, at Γ, is weak: its Kane energy 2|p|²/m is 0.02 eV, as a mean over polarisations (0.00 across c and 0.05 along c). The first transition at that point whose mean Kane energy is 1 eV or more lies 0.87 eV higher.", "Direct absorption that is under 1 per μm, but can still matter in a thick piece, begins at the least direct gap of 6.04 eV.", "Some polarisation reaches 1 per μm at 6.91 eV, and at 7.10 eV all of them do, a spread of 0.20 eV. By axis, it is first reached at 6.91 eV across c and 7.10 eV along c.", "Up to 13 eV, the mean ε₂, smoothed, has peaks of 3.9 at 9.7 eV and 2.4 at 11.4 eV."]}, "run_times": {"this_property": ["HSE06 single point with band energies (24 atoms, 3×3×3 k-mesh, bands at 2 k-points): 13 s on 16 vCPUs (AMD EPYC).", "r²SCAN single point with independent-particle optics, 2 runs (24 atoms, 80 k-points): 14 s (1 k-point for the optics, 41 empty bands) and 5.4 min (61 empty bands) on 4 vCPUs (AMD EPYC).", "Together these used 26 vCPU-minutes."]}}